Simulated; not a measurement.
{"formula": "GeV(BO3)2", "space_group": "R-3", "property": "magnetic ground state among collinear orders", "method": {"name": "r²SCAN+U (U = 1 eV on V)", "program": "dft", "known_error": "On oxides and halides with a U in our tests, it told rightly whether a magnet has a net moment or is an antiferromagnet in 158 of 184, missed measured ordered moments by 0.3 μB on average, and gave an order to 10 of 11 that really have none. Its competing phases and elements may have used any of our builds. Put on one zero, their energies agreed within 0.13 meV per atom in nine of ten, but about one magnetic run in fifty ended in another state."}, "notes": ["The moments are spins alone, and a site's is that within a sphere whose radius is about 0.4 of its atom's shortest bond.", "In our tests on oxides, the gap in r²SCAN with a U missed measured ones by 0.5 eV on average, and was about as often too wide as too narrow.", "The nearest spins form triangles, whose three spins can't all be opposed. So a non-collinear order, which this search leaves out, may be lower."], "caution": "Some of these results are doubtful; see the notes after them.", "values": {"magnetic_order": "antiferromagnetic", "kind_of_order_is_decided_in_this_method": true, "net_moment_μB_per_formula_unit": 0.0, "site_moments_μB": {"V": [2.32, -2.32]}, "list_of_orders": [{"order": "the ground state's order (spins opposed in 2/3 of the V–V pairs at 4.61 Å and 2/3 at 5.55 Å)", "energy_meV_per_magnetic_atom": -3.6}, {"order": "spins opposed in 2/3 of the V–V pairs at 4.61 Å and 1/3 at 5.55 Å", "energy_meV_per_magnetic_atom": -3.4}, {"order": "spins opposed in none of the V–V pairs at 4.61 Å and all at 5.55 Å", "energy_meV_per_magnetic_atom": -0.5}, {"order": "parallel spins", "energy_meV_per_magnetic_atom": 0}]}, "structure": {"cell": {"a": 4.612, "c": 14.613}, "sites": [["Ge", "3a", 0, 0, 0], ["V", "3b", 0, 0, 0.5], ["B", "6c", 0, 0, 0.2596], ["O", "18f", 0.0223, 0.383, 0.4092]], "relaxed_in": "r²SCAN+U (U = 1 eV on V)", "starting_structure": "a calculated one from the Open Quantum Materials Database"}, "ground_state": {"method": "r²SCAN+U", "program": "dft", "energy_above_hull_meV_per_atom": 38}, "notes_on_the_results": {"notes": ["By their coarse meshes of k-points, the list's energies can be several meV off.", "Spins are opposed in 2/3 of the V–V pairs at 4.61 Å and in 2/3 at 5.55 Å. The spins form alternating (012) layers, 3.5 Å apart.", "This is the lowest state found from five collinear starts. The list's distances and energies, per V, are from rougher runs with fewer k-points, on the structure relaxed from parallel spins. With the full k-points, and relaxed only where that promised a gain, this state lies 3.6 meV per V below parallel spins. Relaxing this order promised next to no gain, so its structure is the one to which the parallel start relaxed. The list leaves out the state without moments, which lies at +3050."]}}